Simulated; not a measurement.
{"material": "Y₅Sn₃ on ZnO(0001)", "family": "contacts to zinc oxide and gallium oxide", "design": {"semiconductor": "ZnO", "face": "(0001)", "contact": "Y5Sn3"}, "name": "Y₅Sn₃ on ZnO(0001)", "semiconductor": "ZnO", "semiconductor_face": "(0001)", "contact": "Y5Sn3", "contact_structure": "relaxed from COD 1527516", "contact_space_group": "P6_3/mcm", "spin": "none, so any magnetic order is left out", "terminating_element": null, "segregated_element": null, "method": "Periodic cells of alternating semiconductor and contact, each with two interfaces and its own orientation of the contact, which takes the strain. The learned potential PET-MAD chose each cell's endings and arrangement. Our DFT code then relaxed all but the semiconductor's middle in r²SCAN (PAW, 480 eV). A barrier joins r²SCAN's Fermi level to the bulk's HSE06 band edges through the electrostatic potential in that middle, with spin–orbit coupling in the valence edge. It is the named face's, and the interface energy is the mean of that face's and the opposite one's. The interface energy is against the bulk semiconductor and the strained contact, whose strain energy is the learned potential's, at the chemical potentials given, which are in the middle of any range that is left free, and against the pure element for any added atoms. That with no reservoir has each cell at the potentials that favour it least, of those that the two crystals allow. A relaxation has settled once its forces are under 0.12 eV/Å and the next step promises under 0.03 eV, or once they are under 0.35 eV/Å and two steps have gained under 0.03 eV.", "check_against_measurements": {"summary": "This method failed its comparison with measurements on such contacts. Against published electron barriers of 28 contacts on ZnO and β-Ga₂O₃, it was 0.57 eV off (root mean square), and 0.28 eV too low on average. The difference between two contacts was 0.75 eV off, which is worse than the 0.25 eV of predicting none, as it makes barriers vary with the metal far more than measured ones do. Compounds and interface energies are unchecked. That comparison came before the search was made to favour stoichiometric faces, and a rerun of most of its cases was still worse than predicting none. The calculated gaps of ZnO and β-Ga₂O₃ are only 2.50 and 4.19 eV, against a measured 3.35 (as quoted in Allen's thesis, University of Canterbury, 2008) and 4.88 (as quoted by Mock et al., Physical Review B 96, 245205, 2017), so hole barriers are probably too low. So these values are this method's, and aren't known to be a real contact's.", "properties": {}}, "notes": ["on this polar face the barrier is rough, as the potential's slope in the semiconductor's middle is followed in a straight line to the face", "every interface is clean and at 0 K; the search lets the outer 3 to 4 Å of each crystal mix, which for a reactive metal can take up most or all of the contact, as that may be only 11 Å thick", "the search is short and can miss the lowest arrangement, and the barriers have no image lowering or band bending", "the k-mesh is shifted to leave out the zone's centre, so states at a band's very edge aren't sampled; a negative barrier means that the Fermi level lies in the band, and its size is rough", "VASP supplied the band edges' small steps from the k-mesh to the true extrema, and the spin–orbit shift", "in choosing the cells, any more or less O than a stoichiometric face has was priced at whichever end of the semiconductor's range of chemical potentials favours it least", "the search could add or remove outer atoms, so the element that meets the contact needn't be the one that usually ends this face"], "caution": "Some of these results are doubtful; see the notes after them.", "electron_barrier_eV": -1.06, "hole_barrier_eV": 3.56, "hse06_band_gap_eV": 2.5, "interface_energy_J_per_m2": -3.32, "interface_energy_with_no_reservoir_J_per_m2": -1.51, "values_are": "means over the cells", "cells_without_a_result": 0, "barrier_standard_error_eV": 0.27, "barrier_standard_error_is": "from the 0.27 eV by which such a contact's cells usually scatter", "chemical_potentials_against_the_elements_eV": {"Zn": -1.64, "O": -1.64, "Y": -0.75, "Sn": -1.25}, "cells": [{"contact_face": "(0001)", "contact_strains_percent": [-4.4, -4.4], "area_angstrom2": 63.6, "formula": "O62Sn12Y26Zn56", "electron_barrier_eV": -1.06, "hole_barrier_eV": 3.56, "interface_energy_J_per_m2": -3.32, "rough_electron_barrier_at_the_opposite_face_eV": -0.07, "depth_of_the_deepest_atom_whose_bonding_differs_from_the_bulks_angstrom": 5.8, "k_mesh": [4, 4, 1], "largest_force_eV_per_angstrom": 0.042, "relaxation_settled": true, "thickest_mixed_layer_angstrom": 3.3, "contact_atoms": 38, "contact_atoms_over_3.6_angstrom_from_the_semiconductors": 17, "structure_from_the_learned_potential": {"lattice_angstrom": [[-1.619, 8.415, 0.0], [-6.478, -5.61, 0.0], [-2.5, 2.089, 38.723]], "species": ["Sn", "Sn", "Sn", "Y", "Y", "Zn", "O", "Y", "Y", "Zn", "O", "O", "O", "O", "O", "Y", "Zn", "Y", "O", "Zn", "Zn", "Zn", "Zn", "O", "O", "O", "O", "O", "O", "O", "Zn", "Zn", "Zn", "Zn", "Zn", "Zn", "Zn", "O", "O", "O", "O", "O", "O", "O", "Zn", "Zn", "Zn", "Zn", "Zn", "Zn", "Zn", "O", "O", "O", "O", "O", "O", "O", "Zn", "Zn", "Zn", "Zn", "Zn", "Zn", "Zn", "O", "O", "O", "O", "O", "O", "O", "Zn", "Zn", "Zn", "Zn", "Zn", "Zn", "Zn", "O", "O", "O", "O", "O", "O", "O", "Zn", "Zn", "Zn", "Zn", "Zn", "Zn", "Zn", "O", "O", "O", "O", "O", "O", "O", "Zn", "Zn", "Zn", "Zn", "Zn", "Zn", "Zn", "Zn", "Zn", "Zn", "Zn", "O", "O", "O", "O", "O", "O", "Zn", "Zn", "Zn", "Y", "Y", "O", "O", "O", "O", "Y", "O", "Y", "O", "Y", "O", "Y", "Y", "Sn", "Y", "Sn", "Sn", "Y", "Y", "Y", "Y", "Sn", "Y", "Sn", "Sn", "Y", "Y", "Y", "Y", "Sn", "Y", "Sn", "Sn", "Y", "Y"], "cartesian_positions_angstrom": [[-4.004, -2.056, -14.71], [-1.914, 3.282, -14.367], [-6.327, 2.222, -14.397], [-2.591, 6.532, -14.058], [-3.546, 0.702, -13.322], [-6.118, -1.348, -13.142], [-1.58, -0.129, -12.877], [-6.566, -4.234, -12.575], [-4.701, 4.484, -12.31], [-6.55, 0.816, -12.151], [-2.76, 5.713, -12.0], [-3.816, 0.255, -11.164], [-6.61, 3.823, -10.923], [-3.41, -2.376, -10.725], [-1.387, 1.71, -10.753], [-1.879, -0.909, -10.702], [-5.088, -1.225, -10.514], [-1.698, 4.247, -10.692], [-3.756, 3.447, -10.646], [-6.748, 1.857, -10.083], [-3.311, 1.689, -9.993], [-6.204, -3.295, -9.849], [-5.18, 4.44, -9.61], [-1.658, 4.648, -8.444], [-1.601, -0.936, -8.401], [-6.484, 1.918, -8.184], [-4.839, -0.909, -8.279], [-3.245, 1.835, -8.086], [-6.449, -3.709, -7.988], [-4.87, 4.653, -7.799], [-6.485, -0.036, -7.649], [-3.166, 5.644, -7.564], [-3.226, -0.082, -7.535], [-0.061, -0.003, -7.514], [-1.646, 2.849, -7.496], [-4.866, -2.658, -7.369], [-4.866, 2.706, -7.357], [-4.859, -2.774, -5.442], [-6.492, -0.001, -5.66], [-3.228, -0.018, -5.579], [-4.862, 2.774, -5.438], [-0.02, -0.01, -5.564], [-1.624, 2.824, -5.551], [-3.201, 5.622, -5.601], [-6.485, -3.749, -4.897], [-1.604, 4.688, -4.896], [-4.879, -0.884, -4.889], [-6.514, 1.84, -4.894], [-1.626, -0.95, -4.887], [-3.212, 1.844, -4.886], [-4.829, 4.686, -4.907], [-6.478, -3.74, -2.929], [-1.619, 4.675, -2.929], [-4.858, -0.935, -2.929], [-6.478, 1.87, -2.929], [-1.619, -0.935, -2.929], [-3.239, 1.87, -2.929], [-4.858, 4.675, -2.929], [-4.858, -2.805, -2.296], [-6.478, 0.0, -2.296], [-3.239, 0.0, -2.296], [-4.858, 2.805, -2.296], [0.0, 0.0, -2.296], [-1.619, 2.805, -2.296], [-3.239, 5.61, -2.296], [-4.858, -2.805, -0.316], [-6.478, 0.0, -0.316], [-3.239, 0.0, -0.316], [-4.858, 2.805, -0.316], [0.0, 0.0, -0.316], [-1.619, 2.805, -0.316], [-3.239, 5.61, -0.316], [-6.478, -3.74, 0.316], [-1.619, 4.675, 0.316], [-4.858, -0.935, 0.316], [-6.478, 1.87, 0.316], [-1.619, -0.935, 0.316], [-3.239, 1.87, 0.316], [-4.858, 4.675, 0.316], [-6.478, -3.74, 2.296], [-1.619, 4.675, 2.296], [-4.858, -0.935, 2.296], [-6.478, 1.87, 2.296], [-1.619, -0.935, 2.296], [-3.239, 1.87, 2.296], [-4.858, 4.675, 2.296], [-4.858, -2.805, 2.929], [-6.478, 0.0, 2.929], [-3.239, 0.0, 2.929], [-4.858, 2.805, 2.929], [0.0, 0.0, 2.929], [-1.619, 2.805, 2.929], [-3.239, 5.61, 2.929], [-4.818, -2.814, 4.965], [-6.447, 0.006, 4.956], [-3.206, -0.003, 4.909], [-4.92, 2.884, 4.902], [-0.03, -0.051, 4.922], [-1.623, 2.794, 4.985], [-3.276, 5.623, 4.981], [-6.399, -3.811, 5.427], [-1.628, 4.744, 5.447], [-4.8, -0.94, 5.51], [-6.495, 1.897, 5.509], [-1.636, -0.926, 5.65], [-3.445, 1.8, 5.5], [-4.846, 4.695, 5.643], [-1.896, 2.562, 7.08], [-4.388, 2.621, 7.873], [-2.898, -0.162, 8.697], [-6.398, 0.023, 7.752], [-1.526, 4.519, 7.549], [-4.718, -0.869, 7.49], [-6.238, 1.922, 7.508], [-1.417, -1.068, 7.614], [-4.959, 4.702, 8.056], [-6.602, -3.806, 7.49], [-5.096, -2.642, 8.061], [0.154, -0.051, 8.236], [-3.12, 5.559, 8.381], [-1.684, 3.194, 9.778], [-5.798, 4.13, 10.264], [-3.996, 2.834, 9.954], [-7.32, 2.686, 10.11], [-5.682, -2.593, 10.022], [-2.166, 5.27, 10.146], [-3.998, 1.061, 11.186], [-1.411, 2.443, 11.745], [-1.524, 6.804, 11.528], [-5.937, 0.328, 11.854], [-5.951, -1.921, 12.104], [-3.896, 2.188, 13.11], [-1.825, 1.712, 13.759], [-4.181, 4.194, 13.99], [-7.062, 3.47, 13.845], [-5.354, 0.93, 14.216], [-1.267, 4.62, 14.497], [-3.026, -1.279, 13.154], [-2.498, 7.185, 15.517], [-5.269, -2.4, 15.624], [-2.372, 3.691, 17.349], [-5.832, 3.056, 17.455], [-4.515, 5.784, 17.549], [-3.539, 0.42, 17.77], [-6.493, 0.112, 17.204], [-0.658, 1.24, 17.421], [-5.606, -2.201, 19.14], [-2.112, 6.961, 19.127], [-1.883, 1.73, 20.82], [-4.19, 4.392, 20.695], [-7.078, 3.512, 20.654], [-5.397, 1.073, 21.088], [-1.203, 4.654, 21.046], [-3.203, -0.982, 20.793], [-2.33, 7.149, 22.67], [-5.252, -2.522, 22.684]]}, "structure_relaxed_in_r2scan": {"lattice_angstrom": [[-1.619, 8.415, 0.0], [-6.478, -5.61, 0.0], [-2.306, 2.227, 38.655]], "species": ["Sn", "Sn", "Sn", "Y", "Y", "Zn", "O", "Y", "Y", "Zn", "O", "O", "O", "O", "O", "Y", "Zn", "Y", "O", "Zn", "Zn", "Zn", "Zn", "O", "O", "O", "O", "O", "O", "O", "Zn", "Zn", "Zn", "Zn", "Zn", "Zn", "Zn", "O", "O", "O", "O", "O", "O", "O", "Zn", "Zn", "Zn", "Zn", "Zn", "Zn", "Zn", "O", "O", "O", "O", "O", "O", "O", "Zn", "Zn", "Zn", "Zn", "Zn", "Zn", "Zn", "O", "O", "O", "O", "O", "O", "O", "Zn", "Zn", "Zn", "Zn", "Zn", "Zn", "Zn", "O", "O", "O", "O", "O", "O", "O", "Zn", "Zn", "Zn", "Zn", "Zn", "Zn", "Zn", "O", "O", "O", "O", "O", "O", "O", "Zn", "Zn", "Zn", "Zn", "Zn", "Zn", "Zn", "Zn", "Zn", "Zn", "Zn", "O", "O", "O", "O", "O", "O", "Zn", "Zn", "Zn", "Y", "Y", "O", "O", "O", "O", "Y", "O", "Y", "O", "Y", "O", "Y", "Y", "Sn", "Y", "Sn", "Sn", "Y", "Y", "Y", "Y", "Sn", "Y", "Sn", "Sn", "Y", "Y", "Y", "Y", "Sn", "Y", "Sn", "Sn", "Y", "Y"], "cartesian_positions_angstrom": [[-4.107, -2.041, -14.681], [-2.044, 3.293, -14.35], [-6.401, 2.199, -14.394], [-2.7, 6.594, -14.116], [-3.658, 0.702, -13.25], [-6.202, -1.315, -13.17], [-1.642, -0.071, -12.897], [-6.584, -4.215, -12.631], [-4.686, 4.501, -12.334], [-6.752, 0.792, -12.199], [-2.72, 5.765, -12.057], [-3.811, 0.269, -11.094], [-6.597, 3.82, -10.939], [-3.377, -2.377, -10.734], [-1.367, 1.752, -10.772], [-1.874, -0.894, -10.728], [-5.051, -1.229, -10.429], [-1.672, 4.257, -10.703], [-3.733, 3.47, -10.665], [-6.779, 1.89, -10.119], [-3.261, 1.73, -9.991], [-6.182, -3.284, -9.848], [-5.168, 4.441, -9.636], [-1.658, 4.649, -8.431], [-1.598, -0.936, -8.418], [-6.464, 1.917, -8.212], [-4.82, -0.908, -8.237], [-3.23, 1.844, -8.079], [-6.447, -3.732, -7.979], [-4.868, 4.647, -7.82], [-6.482, -0.034, -7.675], [-3.167, 5.648, -7.574], [-3.206, -0.072, -7.532], [-0.045, -0.024, -7.528], [-1.624, 2.856, -7.499], [-4.87, -2.672, -7.376], [-4.857, 2.706, -7.367], [-4.855, -2.776, -5.441], [-6.489, -0.002, -5.666], [-3.219, -0.016, -5.567], [-4.859, 2.774, -5.441], [-0.013, -0.017, -5.566], [-1.62, 2.825, -5.545], [-3.202, 5.621, -5.602], [-6.481, -3.753, -4.904], [-1.598, 4.692, -4.901], [-4.876, -0.883, -4.898], [-6.508, 1.836, -4.898], [-1.618, -0.951, -4.889], [-3.208, 1.847, -4.889], [-4.827, 4.685, -4.91], [-6.478, -3.74, -2.929], [-1.619, 4.675, -2.929], [-4.858, -0.935, -2.929], [-6.478, 1.87, -2.929], [-1.619, -0.935, -2.929], [-3.239, 1.87, -2.929], [-4.858, 4.675, -2.929], [-4.858, -2.805, -2.296], [-6.478, 0.0, -2.296], [-3.239, 0.0, -2.296], [-4.858, 2.805, -2.296], [0.0, 0.0, -2.296], [-1.619, 2.805, -2.296], [-3.239, 5.61, -2.296], [-4.858, -2.805, -0.316], [-6.478, 0.0, -0.316], [-3.239, 0.0, -0.316], [-4.858, 2.805, -0.316], [0.0, 0.0, -0.316], [-1.619, 2.805, -0.316], [-3.239, 5.61, -0.316], [-6.478, -3.74, 0.316], [-1.619, 4.675, 0.316], [-4.858, -0.935, 0.316], [-6.478, 1.87, 0.316], [-1.619, -0.935, 0.316], [-3.239, 1.87, 0.316], [-4.858, 4.675, 0.316], [-6.478, -3.74, 2.296], [-1.619, 4.675, 2.296], [-4.858, -0.935, 2.296], [-6.478, 1.87, 2.296], [-1.619, -0.935, 2.296], [-3.239, 1.87, 2.296], [-4.858, 4.675, 2.296], [-4.858, -2.805, 2.929], [-6.478, 0.0, 2.929], [-3.239, 0.0, 2.929], [-4.858, 2.805, 2.929], [0.0, 0.0, 2.929], [-1.619, 2.805, 2.929], [-3.239, 5.61, 2.929], [-4.8, -2.822, 4.961], [-6.462, 0.002, 4.956], [-3.197, -0.003, 4.906], [-4.924, 2.907, 4.904], [-0.025, -0.058, 4.917], [-1.612, 2.775, 4.978], [-3.291, 5.584, 4.981], [-6.38, -3.816, 5.441], [-1.64, 4.718, 5.475], [-4.805, -0.944, 5.492], [-6.481, 1.9, 5.524], [-1.625, -0.964, 5.626], [-3.419, 1.834, 5.382], [-4.857, 4.69, 5.781], [-1.926, 2.475, 7.102], [-4.298, 2.423, 7.918], [-3.017, -0.094, 8.537], [-6.449, 0.019, 7.754], [-1.544, 4.489, 7.572], [-4.732, -0.825, 7.477], [-6.213, 1.908, 7.527], [-1.468, -1.043, 7.607], [-4.97, 4.719, 7.992], [-6.59, -3.796, 7.494], [-5.099, -2.598, 8.049], [0.127, -0.061, 8.206], [-3.147, 5.578, 8.375], [-1.692, 3.224, 9.783], [-5.843, 4.079, 10.156], [-4.014, 2.841, 9.934], [-7.361, 2.638, 10.078], [-5.676, -2.582, 10.012], [-2.2, 5.285, 10.149], [-3.973, 1.062, 11.179], [-1.425, 2.4, 11.713], [-1.512, 6.782, 11.528], [-5.916, 0.318, 11.799], [-5.925, -1.96, 12.106], [-3.932, 2.279, 13.054], [-1.881, 1.766, 13.756], [-4.203, 4.244, 14.0], [-7.094, 3.535, 13.768], [-5.348, 0.994, 14.186], [-1.273, 4.67, 14.425], [-3.061, -1.186, 13.348], [-2.412, 7.239, 15.536], [-5.255, -2.387, 15.626], [-2.329, 3.719, 17.298], [-5.776, 3.075, 17.443], [-4.469, 5.817, 17.524], [-3.47, 0.456, 17.613], [-6.462, 0.146, 17.152], [-0.585, 1.289, 17.441], [-5.574, -2.102, 19.095], [-2.047, 6.964, 19.097], [-1.821, 1.8, 20.749], [-4.15, 4.459, 20.693], [-7.024, 3.588, 20.618], [-5.363, 1.117, 20.957], [-1.174, 4.699, 21.029], [-3.141, -0.914, 20.689], [-2.269, 7.27, 22.569], [-5.2, -2.398, 22.609]]}}], "notes_on_the_results": {"notes": ["in cell 1 one or more of the contact's atoms have at least four O neighbours, as in their oxide, which the mixed layer's thickness can miss; the barrier is that of this reacted interface", "in cell 1 the two interfaces together hold much more O than the semiconductor's formula gives, as the search could add and remove atoms; a real contact with less O to draw on could have another barrier", "at electron barriers under 0.37 eV the Fermi level is inside r²SCAN's own conduction band, whose electrons may hold the barrier up", "in its cell the two crystals have mixed, so the interface isn't abrupt: the barrier there is that of the mixed layer found, and not of the contact's own crystal and face, and the interface energy includes the heat of that reaction, as far as this thin cell and short search let it go", "the search could add or remove atoms at the chemical potentials given, as if from a reservoir, and the interface energy includes what that gained; had the two crystals been their only source, with pure elements left over, the same cells would give −1.51 J/m², or less if those elements reacted in turn"]}, "run_times": ["structure search with the learned potential PET-MAD (156 atoms): 1,170 s on 16 vCPUs (AMD EPYC).", "r²SCAN relaxation in our DFT code (156 atoms): 300 s on 16 vCPUs (AMD EPYC).", "r²SCAN single point in our DFT code (156 atoms): 940 s on 16 vCPUs (AMD EPYC)."]}